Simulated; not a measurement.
{"formula": "Cd2OSe", "space_group": "Cmc2_1", "property": "optical response and colour of a metal", "method": {"name": "r²SCAN", "program": "dft", "known_error": "In our tests on 21 metals, its reflectance near 633 nm missed the measured one by 4 percentage points in the median, but by 19 to 28 in copper, TiN and AuAl₂, and in an earlier test by 38 in VN."}, "notes": ["The spectrum is that of independent particles, without local fields or spin–orbit coupling. The free electrons' damping isn't calculated, but taken as 0.1 eV. The transitions between bands are smeared by 0.1 eV, and their lifetimes, which would smooth peaks and dips, are left out.", "A reflectance is a flat surface's at normal incidence, and the colour is that of its mirror reflection in daylight. They and ε are means over polarisations. The film is free-standing and has that mean ε, and the sunlight is AM1.5G. The sphere is far smaller than the wavelength, and a value for a range is a mean over photon energy."], "caution": "Some of these results are doubtful; see the notes after them.", "values": {"unscreened_plasma_energy_of_free_electrons_eV": null, "polarisation_of_plasmon_and_onset": "none, as they are those of the mean ε", "lowest_plasmon_eV": null, "interband_onset_eV": null, "reflectance_percent": {"450 nm": 23, "550 nm": 22, "633 nm": 22, "650 nm": 22}, "permittivity_at_633_nm": {"ε1": 7.2, "ε2": 1.9}, "interband_ε2": {"0.5 eV": 1.3, "0.75 eV": 1.1, "1 eV": 1.5, "1.25 eV": 1.7, "1.5 eV": 1.8, "2 eV": 1.9, "3 eV": 2.6, "5 eV": 5.6}, "colour_CIELAB": {"L*": 54, "a*": 0, "b*": -1, "C*": 1}, "sunlight_absorbed_by_an_opaque_piece_percent": 77, "daylight_through_a_10_nm_film_percent": 73, "width_of_hyperbolic_range_eV": 0.0, "absorption_of_a_small_sphere_in_water_um2_per_um3": {"400 to 700 nm": 4.6, "700 to 1350 nm": 2.1}, "mean_interband_ε2_from_800_to_2500_nm": 1.5}, "structure": {"cell": {"a": 3.766, "b": 13.794, "c": 6.265}, "sites": [["Cd", "4a", 0, 0.0579, 0], ["Cd", "4a", 0, 0.3334, 0.0806], ["O", "4a", 0, 0.081, 0.6556], ["Se", "4a", 0, 0.3227, 0.651]], "relaxed_in": "r²SCAN", "starting_structure": "a calculated one from the Open Quantum Materials Database"}, "ground_state": {"method": "r²SCAN", "program": "dft", "energy_above_hull_meV_per_atom": 109, "magnetic_order": "none"}, "notes_on_the_results": {"notes": ["In this method it is a semimetal, whose few free carriers depend on how the Fermi level is smeared. Their plasma energy comes out about 0.3 eV (0.4 along a, 0.2 along b and 0.2 along c), which is too rough to count as a value, and the plasmon gets none either.", "Up to 8 eV, the mean ε₂ of the transitions between bands has local peaks of 8.5 at 4.2 eV and 5.9 at 6.7 eV. It is already over 1 at 0.3 eV, the lowest energy that is looked at, so no onset is given.", "The absorption of a small sphere of it in water has no strong, clear peak between 0.5 and 5 eV, but rises to 41 μm² per μm³ by 5 eV. The sphere's plasmon needs ε₁ near −3.5 and a small ε₂.", "From 7.25 eV to 7.71 eV, ε₁ is negative for one polarisation and positive for another, and that is the widest of several such stretches. But to count as hyperbolic it has to be larger in size than ε₂ in both, and no such range is 0.05 eV wide. Within that stretch it comes nearest at 7.60 eV, where ε is 0.34 + 4.6i along a, −0.39 + 3.5i along b and 0.88 + 4.4i along c.", "The remaining notes are on the crystal's structure and ground state.", "Another structure of this formula, one from Alexandria in space group I-42d, lies 25 meV per atom below the crystal.", "The ground state's bands, in r²SCAN, touch or overlap only slightly, and that functional can close a real gap."]}, "run_times": {"this_property": ["r²SCAN single point with independent-particle optics (8 atoms, 384 k-points, 47 empty bands): 35 min on 4 vCPUs (AMD EPYC)."]}}